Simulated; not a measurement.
{"formula": "Sr3MoO6", "space_group": "P2_1/c", "property": "pair of antisites", "of": {"defect": "Mo and Sr on each other's sites", "charge": 0}, "method": {"name": "r²SCAN supercell, relaxed in a fixed cell", "program": "dft", "known_error": "It wasn't checked against measurement; in our tests larger cells changed it by up to 0.52 eV, and may change it by more where the two atoms aren't neighbours or leave their sites."}, "notes": ["Only the neutral defect was calculated, though in a crystal with a gap a charged one may cost less.", "An element's sites are numbered in the order in which the structure lists them.", "The remaining notes are on the crystal's structure and ground state.", "The gap in r²SCAN is typically 20 to 30% too narrow, by our tests."], "structure": {"cell": {"a": 5.809, "b": 6.07, "c": 10.154, "beta": 124.84}, "sites": [["Sr", "2a", 0, 0, 0], ["Sr", "4e", 0.2598, 0.0532, 0.7453], ["Mo", "2d", 0.5, 0, 0.5], ["O", "4e", 0.1805, 0.0465, 0.2828], ["O", "4e", 0.2752, 0.6727, 0.0449], ["O", "4e", 0.3989, 0.2369, 0.0646]], "relaxed_in": "r²SCAN", "starting_structure": "a calculated one from the Alexandria database"}, "values": {"energy_to_exchange_two_nearby_atoms_eV": null}, "ground_state": {"method": "r²SCAN", "program": "dft", "energy_above_hull_meV_per_atom": 13, "magnetic_order": "none"}, "notes_on_the_results": {"notes": ["Its energy isn't settled. Of the 29 atoms over 5.0 Å away, it moves 7 by more than the 0.5 Å that is allowed. The largest such move is O's 0.83 Å, so the supercell may be too small for it, or the crystal unstable. The crystal itself has a lower form, into which the defect lets it relax. With both atoms back on their own sites, the supercell of 80 atoms relaxes to 5 meV per atom under the crystal, or 0.39 eV in all. There O has moved furthest, by 0.66 Å, and to within 0.1 Å the space group is P2_1/c. In a supercell of 80 atoms that repeats every 11.6 Å, the calculation gave 3.57 eV for the exchange of Mo–Sr2 (3.50 Å). The swap is set against the supercell relaxed without it, which lies 0.39 eV under the undistorted crystal. A lone swap's energy in this crystal may be very different, so nothing here counts as a value. A learned potential (PET-OMat) finds the crystal itself ready to distort, as DFT does, so DFT started from the undistorted crystal. Other minima weren't looked for, and one may be lower.", "The remaining notes are on the crystal's structure and ground state.", "The crystal lies 13 meV per atom above another structure of this formula, one built by analogy with a form of Sr₃WO₆, in space group P1."]}, "run_times": {"this_property": ["The learned potential PET-OMat, relaxations of a supercell with an antisite pair (80 atoms, 5 defect positions): 75 s on 16 vCPUs (AMD EPYC).", "r²SCAN relaxation in a fixed cell, 6 runs (80 atoms, 6 k-points): from 39 s (7 steps) to 1.9 min (17 steps) on 16 vCPUs (AMD EPYC), summing to 8.7 min.", "r²SCAN single point, 12 runs (80 atoms): from 32 s (6 k-points, spin-polarised) to 45 s (16 k-points) on 16 vCPUs (AMD EPYC), summing to 7.7 min.", "r²SCAN single point, 2 runs (20 atoms): 12 s (24 k-points) and 20 s (64 k-points) on 4 vCPUs (AMD EPYC).", "Together these used 4.8 vCPU-hours.", "Its runs, timed or not, include those on the perfect crystal."]}}